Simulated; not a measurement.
{"formula": "MoNi8", "space_group": "I4/mmm", "property": "relaxed structure and formation energy", "method": {"name": "r²SCAN", "program": "dft", "known_error": "On magnetic metals in our tests, it missed measured formation enthalpies by 0.08 eV per atom and volumes by 2% on average. Its competing phases and elements may have used any of our builds. Put on one zero, their energies agreed within 0.13 meV per atom in nine of ten, but about one magnetic run in fifty ended in another state."}, "notes": ["A learned potential took the relaxation's first steps, and DFT finished it. No distortion of lower symmetry was looked for, except any that an order of spins or orbitals brings, so the crystal may be unstable against one.", "The hull is built from a list of measured and predicted phases of these elements, in the same method. Most of those were relaxed by a learned potential and then loosely by DFT, which in a few left the potential's cell as it was.", "In our tests the cohesive energies of 22 transition metals missed by 0.4 eV per atom on average, and a compound carries its elements' errors in proportion.", "The states at the Fermi level are averaged over about 0.1 eV.", "A label such as Ni1 counts that element's sites, in the structure's order.", "The formation energy is relative to bcc Mo and ferromagnetic fcc Ni.", "Our list of phases has no other structure of this formula, so none was compared."], "caution": "Some of these results are doubtful; see the notes after them.", "structure": {"cell": {"a": 7.48, "c": 3.516}, "sites": [["Mo", "2a", 0, 0, 0], ["Ni", "8h", 0.3329, 0.3329, 0], ["Ni", "8i", 0.3346, 0, 0]], "relaxed_in": "r²SCAN", "before_relaxation": {"source": "a calculated one from the Alexandria database", "space_group": "I4/mmm", "cell": {"a": 7.547, "c": 3.578}, "sites": [["Mo", "2a", 0, 0, 0], ["Ni", "8h", 0.3329, 0.3329, 0], ["Ni", "8i", 0.334, 0, 0]]}}, "values": {"formation_energy_eV_per_atom": 0.004, "energy_above_hull_meV_per_atom": 28, "cohesive_energy_eV_per_atom": 4.76, "band_gap_eV": 0.0, "states_at_fermi_level_per_eV_per_atom": 1.06, "unenhanced_sommerfeld_coefficient_mJ_per_K2_per_mol_of_atoms": 2.51, "density_g_per_cm3": 9.55, "volume_Å3_per_atom": 10.93, "magnetic_order": "ferromagnetic", "kind_of_order_is_decided_in_this_method": true, "net_moment_μB_per_formula_unit": 1.74, "dimensions_of_bonding": 3, "is_polar": false, "nearest_neighbours_Å": {"Ni–Ni": 2.48, "Mo–Ni": 2.49}, "neighbours": {"Mo": "12 Ni (8 at 2.49 and 4 at 2.50 Å) [cuboctahedron]", "Ni1": "10 Ni (2 at 2.48, 6 at 2.49 and 2 at 2.50 Å) and 2 Mo at 2.49 Å [cuboctahedron]", "Ni2": "11 Ni (5 at 2.48 and 6 at 2.49 Å) and 1 Mo at 2.50 Å [cuboctahedron]"}, "shortest_distances_of_other_pairs_Å": {"Mo–Mo": 3.52}, "lowest_mixture_of_other_formulas": [{"formula": "Ni", "share_of_atoms": 0.556}, {"formula": "MoNi3", "space_group": "Pmmn", "share_of_atoms": 0.444, "formation_energy_eV_per_atom": -0.054, "structure_is_from": "the Materials Project"}], "energy_above_that_mixture_meV_per_atom": 28}, "notes_on_the_results": {"notes": ["The relaxed crystal is itself among the listed phases, one from Alexandria.", "DFT often gives a metal weak moments that the real one lacks, so this one's may not be real."]}, "run_times": {"relaxation_and_ground_state": ["The learned potential PET-OMat, first guess at the structure, which DFT may not use (9 atoms): 10 s on 4 vCPUs (Intel Xeon).", "r²SCAN single point, 10 runs (9 atoms): from 7 s (320 k-points, light settings) to 20 s (1,029 k-points, spin-polarised) on 4 vCPUs, summing to 2.3 min.", "r²SCAN relaxation, 2 runs (9 atoms): 31 s (375 k-points, spin-polarised, 5 steps) and 37 s (1,029 k-points, 6 steps) on 4 vCPUs (Intel Xeon).", "r²SCAN single point, 23 runs (spin-polarised, light settings): from 42 s (18 atoms, 160 k-points) to 5.3 min (9 atoms, 320 k-points) on 4 vCPUs, summing to 49 min.", "r²SCAN single point (9 atoms, 320 k-points, spin-polarised, light settings): 34 s on one H100 GPU.", "r²SCAN single point with band energies (9 atoms, 1,029 k-points, bands at 229 k-points, spin-polarised): 59 s on 4 vCPUs (Intel Xeon 6975P-C).", "Together these used 3.6 vCPU-hours and 34 s of an H100."]}}